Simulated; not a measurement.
{"formula": "La4Co2In5", "space_group": "P2/m", "property": "Bader charges", "method": {"name": "r²SCAN, with Bader's analysis of the density", "program": "our DFT code", "known_error": "In our tests on over 100 crystals, our DFT code's and VASP's mean charges of an element differed by 0.01 e in the median, and by about 0.3 e at most, in perchlorates, where our DFT code's match a calculation with all the electrons."}, "notes": ["Sites are numbered by element in the order of the structure's list, and are given only where an element's atoms differ by 0.05 e or more.", "A Bader charge is not an oxidation state: in a salt it's usually smaller, and in an alloy it also counts how the atoms share the space.", "Our own script averages the atoms' charges, and gives any maximum of the density on a bond between two like atoms of a non-metal or metalloid to those atoms.", "Electrons between the atoms, as in an electride, count as an atom's unless the density has a maximum there.", "The remaining notes are on the crystal's structure and ground state.", "r²SCAN puts the magnetic metals Cr, Fe and Co too low in energy beside many of their compounds, so one that has been made can seem unstable, most of all where that element is among its competing phases.", "r²SCAN can give a metal moments that are too large, or that the real one lacks, and can choose the wrong order."], "caution": "The crystal's structure or ground state is in some doubt; see the notes after the results.", "structure": {"cell": {"a": 7.983, "b": 3.723, "c": 9.977, "beta": 95.87}, "sites": [["La", "2m", 0.2624, 0, 0.5544], ["La", "2m", 0.3394, 0, 0.1506], ["Co", "2n", 0.4439, 0.5, 0.3834], ["In", "1b", 0, 0.5, 0], ["In", "2n", 0.0535, 0.5, 0.3045], ["In", "2n", 0.3083, 0.5, 0.8463]], "relaxed_in": "r²SCAN", "starting_structure": "a calculated one from the Alexandria database"}, "values": {"mean_charges_e": {"La": 1.25, "Co": -0.91, "In": -0.64}, "charges_of_unlike_sites_e": {"In1": -0.51, "In2": -0.67, "In3": -0.67}, "mean_basin_volumes_Å3": {"La": 24.3, "Co": 20.4, "In": 31.4}}, "ground_state": {"method": "r²SCAN", "program": "our DFT code", "energy_above_hull_meV_per_atom": 167, "magnetic_order": "ferromagnetic", "kind_of_order_is_decided_in_this_method": false}, "notes_on_the_results": {"notes": ["The remaining notes are on the crystal's structure and ground state.", "The magnetic order is undecided, since the lowest states are too close to rank with confidence."]}, "run_times": {"this_property": ["Our DFT code, r²SCAN single point with Bader charges (11 atoms, 320 k-points, spin-polarised): 2.0 min on 16 vCPUs (Intel Xeon)."]}}